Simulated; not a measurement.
{"formula": "Re2O5(SO4)2", "space_group": "Pba2", "property": "infrared spectrum", "method": {"name": "r²SCAN+rVV10, from the harmonic vibrations at Γ and the Born charges, with the response to a field in r²SCAN", "program": "dft", "known_error": "In our tests of r²SCAN on 200 measured infrared and Raman lines of 41 crystals, half of the frequencies were within 1.6% and nine in ten within 7%, soft ones worst, but no intensity was compared with a measurement."}, "notes": ["By symmetry, the optical modes are 25A2, seen in Raman spectra alone; and 24A1 + 25B1 + 25B2, seen in both Raman and infrared spectra.", "Only a few kinds of bond are examined in naming a mode's motion, so it may also stretch others.", "The lines are at their harmonic, transverse frequencies. Stability away from Γ wasn't calculated. Intensities are areas, averaged over directions and for a mole of the formula as it's written. A relative one has the largest as 100, and is null where symmetry forbids the line. Brackets give the direction of the field that is absorbed. Only the main shares of the kinetic energy are given.", "The values leave out spin–orbit coupling.", "The remaining notes are on the crystal's structure and ground state.", "The gap in r²SCAN+rVV10 is typically 20 to 30% too narrow, by our tests.", "With spin–orbit coupling a gap in r²SCAN+rVV10 is usually too narrow, so it needn't be nearer the real one than the gap without."], "structure": {"cell": {"a": 8.336, "b": 9.63, "c": 5.871}, "sites": [["Re", "4c", 0.1794, 0.1073, 0], ["S", "4c", 0.1358, 0.8244, 0.3337], ["O", "2a", 0, 0, 0.9217], ["O", "4c", 0.0375, 0.1463, 0.3068], ["O", "4c", 0.1101, 0.258, 0.8959], ["O", "4c", 0.159, 0.6868, 0.1973], ["O", "4c", 0.1808, 0.8062, 0.5639], ["O", "4c", 0.1929, 0.5506, 0.7995], ["O", "4c", 0.2328, 0.9294, 0.2096]], "relaxed_in": "r²SCAN+rVV10", "starting_structure": "a measured one from the Crystallography Open Database"}, "values": {"infrared_active_lines": 74, "strongest_line_cm-1": 756, "its_intensity_km_per_mol": 3167, "total_intensity_km_per_mol": 13805, "highest_polar_longitudinal_frequency_cm-1": 1405, "lines": [{"frequency_cm-1": 37, "symmetry": "B2 (∥ b)", "relative_intensity": 0, "raman_active": true, "kinetic_energy": "Re 49%, O 43%"}, {"frequency_cm-1": 45, "symmetry": "A1 (∥ c)", "relative_intensity": 0, "raman_active": true, "kinetic_energy": "O 45%, Re 44%"}, {"frequency_cm-1": 53, "symmetry": "B1 (∥ a)", "relative_intensity": 0, "raman_active": true, "kinetic_energy": "Re 52%, O 39%"}, {"frequency_cm-1": 68, "symmetry": "B1 (∥ a)", "relative_intensity": 0, "raman_active": true, "kinetic_energy": "Re 51%, O 42%"}, {"frequency_cm-1": 73, "symmetry": "A2", "relative_intensity": null, "raman_active": true, "kinetic_energy": "Re 58%, O 38%"}, {"frequency_cm-1": 74, "symmetry": "B2 (∥ b)", "relative_intensity": 0, "raman_active": true, "kinetic_energy": "Re 53%, O 41%"}, {"frequency_cm-1": 96, "symmetry": "A2", "relative_intensity": null, "raman_active": true, "kinetic_energy": "Re 73%, O 24%"}, {"frequency_cm-1": 114, "symmetry": "B2 (∥ b)", "relative_intensity": 0, "raman_active": true, "kinetic_energy": "O 85%"}, {"frequency_cm-1": 117, "symmetry": "A1 (∥ c)", "relative_intensity": 0, "raman_active": true, "kinetic_energy": "O 65%, Re 31%"}, {"frequency_cm-1": 138, "symmetry": "A2", "relative_intensity": null, "raman_active": true, "kinetic_energy": "O 77%"}, {"frequency_cm-1": 152, "symmetry": "B1 (∥ a)", "relative_intensity": 2, "raman_active": true, "kinetic_energy": "O 75%, Re 23%"}, {"frequency_cm-1": 153, "symmetry": "B2 (∥ b)", "relative_intensity": 7, "raman_active": true, "kinetic_energy": "O 76%, Re 17%"}, {"frequency_cm-1": 160, "symmetry": "A1 (∥ c)", "relative_intensity": 0, "raman_active": true, "kinetic_energy": "O 91%"}, {"frequency_cm-1": 165, "symmetry": "B1 (∥ a)", "relative_intensity": 13, "raman_active": true, "kinetic_energy": "O 63%, Re 29%"}, {"frequency_cm-1": 167, "symmetry": "A2", "relative_intensity": null, "raman_active": true, "kinetic_energy": "O 78%"}, {"frequency_cm-1": 174, "symmetry": "B2 (∥ b)", "relative_intensity": 3, "raman_active": true, "kinetic_energy": "O 58%, Re 37%"}, {"frequency_cm-1": 176, "symmetry": "A1 (∥ c)", "relative_intensity": 0, "raman_active": true, "kinetic_energy": "O 76%"}, {"frequency_cm-1": 177, "symmetry": "B1 (∥ a)", "relative_intensity": 0, "raman_active": true, "kinetic_energy": "O 88%"}, {"frequency_cm-1": 188, "symmetry": "A1 (∥ c)", "relative_intensity": 0, "raman_active": true, "kinetic_energy": "Re 50%, O 41%"}, {"frequency_cm-1": 189, "symmetry": "B1 (∥ a)", "relative_intensity": 3, "raman_active": true, "kinetic_energy": "O 84%"}, {"frequency_cm-1": 198, "symmetry": "A2", "relative_intensity": null, "raman_active": true, "kinetic_energy": "O 87%"}, {"frequency_cm-1": 201, "symmetry": "A2", "relative_intensity": null, "raman_active": true, "kinetic_energy": "O 50%, Re 49%"}, {"frequency_cm-1": 202, "symmetry": "B2 (∥ b)", "relative_intensity": 0, "raman_active": true, "kinetic_energy": "O 95%"}, {"frequency_cm-1": 212, "symmetry": "B2 (∥ b)", "relative_intensity": 12, "raman_active": true, "kinetic_energy": "O 72%, Re 17%"}, {"frequency_cm-1": 213, "symmetry": "A2", "relative_intensity": null, "raman_active": true, "kinetic_energy": "O 80%"}, {"frequency_cm-1": 220, "symmetry": "B1 (∥ a)", "relative_intensity": 0, "raman_active": true, "kinetic_energy": "O 77%, Re 19%"}, {"frequency_cm-1": 223, "symmetry": "A1 (∥ c)", "relative_intensity": 0, "raman_active": true, "kinetic_energy": "O 64%, Re 24%"}, {"frequency_cm-1": 228, "symmetry": "A1 (∥ c)", "relative_intensity": 0, "raman_active": true, "kinetic_energy": "O 95%"}, {"frequency_cm-1": 230, "symmetry": "A2", "relative_intensity": null, "raman_active": true, "kinetic_energy": "O 78%"}, {"frequency_cm-1": 232, "symmetry": "B1 (∥ a)", "relative_intensity": 0, "raman_active": true, "kinetic_energy": "O 78%, S 21%", "motion": "shifts SO₄ groups"}, {"frequency_cm-1": 236, "symmetry": "A1 (∥ c)", "relative_intensity": 0, "raman_active": true, "kinetic_energy": "O 70%, Re 18%"}, {"frequency_cm-1": 243, "symmetry": "B2 (∥ b)", "relative_intensity": 0, "raman_active": true, "kinetic_energy": "O 77%, S 16%"}, {"frequency_cm-1": 253, "symmetry": "B1 (∥ a)", "relative_intensity": 6, "raman_active": true, "kinetic_energy": "O 78%, Re 20%"}, {"frequency_cm-1": 254, "symmetry": "B2 (∥ b)", "relative_intensity": 0, "raman_active": true, "kinetic_energy": "O 80%, S 18%"}, {"frequency_cm-1": 255, "symmetry": "A2", "relative_intensity": null, "raman_active": true, "kinetic_energy": "O 85%"}, {"frequency_cm-1": 260, "symmetry": "A1 (∥ c)", "relative_intensity": 0, "raman_active": true, "kinetic_energy": "O 96%"}, {"frequency_cm-1": 265, "symmetry": "A2", "relative_intensity": null, "raman_active": true, "kinetic_energy": "O 88%"}, {"frequency_cm-1": 266, "symmetry": "B1 (∥ a)", "relative_intensity": 2, "raman_active": true, "kinetic_energy": "O 92%"}, {"frequency_cm-1": 267, "symmetry": "B2 (∥ b)", "relative_intensity": 11, "raman_active": true, "kinetic_energy": "O 91%"}, {"frequency_cm-1": 283, "symmetry": "A1 (∥ c)", "relative_intensity": 0, "raman_active": true, "kinetic_energy": "O 94%"}, {"frequency_cm-1": 307, "symmetry": "A2", "relative_intensity": null, "raman_active": true, "kinetic_energy": "O 80%"}, {"frequency_cm-1": 323, "symmetry": "B2 (∥ b)", "relative_intensity": 1, "raman_active": true, "kinetic_energy": "O 88%"}, {"frequency_cm-1": 339, "symmetry": "A2", "relative_intensity": null, "raman_active": true, "kinetic_energy": "O 81%"}, {"frequency_cm-1": 341, "symmetry": "B1 (∥ a)", "relative_intensity": 0, "raman_active": true, "kinetic_energy": "O 87%"}, {"frequency_cm-1": 354, "symmetry": "A1 (∥ c)", "relative_intensity": 1, "raman_active": true, "kinetic_energy": "O 76%"}, {"frequency_cm-1": 376, "symmetry": "B1 (∥ a)", "relative_intensity": 0, "raman_active": true, "kinetic_energy": "O 96%"}, {"frequency_cm-1": 380, "symmetry": "B2 (∥ b)", "relative_intensity": 0, "raman_active": true, "kinetic_energy": "O 94%"}, {"frequency_cm-1": 396, "symmetry": "A2", "relative_intensity": null, "raman_active": true, "kinetic_energy": "O 92%"}, {"frequency_cm-1": 400, "symmetry": "A1 (∥ c)", "relative_intensity": 0, "raman_active": true, "kinetic_energy": "O 92%"}, {"frequency_cm-1": 401, "symmetry": "B2 (∥ b)", "relative_intensity": 0, "raman_active": true, "kinetic_energy": "O 91%"}, {"frequency_cm-1": 401, "symmetry": "B1 (∥ a)", "relative_intensity": 0, "raman_active": true, "kinetic_energy": "O 94%"}, {"frequency_cm-1": 419, "symmetry": "A1 (∥ c)", "relative_intensity": 3, "raman_active": true, "kinetic_energy": "O 86%"}, {"frequency_cm-1": 426, "symmetry": "A2", "relative_intensity": null, "raman_active": true, "kinetic_energy": "O 84%, Re 15%"}, {"frequency_cm-1": 441, "symmetry": "B2 (∥ b)", "relative_intensity": 0, "raman_active": true, "kinetic_energy": "O 98%", "motion": "bends SO₄ groups"}, {"frequency_cm-1": 444, "symmetry": "B1 (∥ a)", "relative_intensity": 0, "raman_active": true, "kinetic_energy": "O 95%", "motion": "bends SO₄ groups"}, {"frequency_cm-1": 456, "symmetry": "A1 (∥ c)", "relative_intensity": 0, "raman_active": true, "kinetic_energy": "O 94%", "motion": "bends SO₄ groups"}, {"frequency_cm-1": 461, "symmetry": "B1 (∥ a)", "relative_intensity": 3, "raman_active": true, "kinetic_energy": "O 96%", "motion": "bends SO₄ groups"}, {"frequency_cm-1": 465, "symmetry": "A2", "relative_intensity": null, "raman_active": true, "kinetic_energy": "O 93%", "motion": "bends SO₄ groups"}, {"frequency_cm-1": 471, "symmetry": "B2 (∥ b)", "relative_intensity": 5, "raman_active": true, "kinetic_energy": "O 94%", "motion": "bends SO₄ groups"}, {"frequency_cm-1": 479, "symmetry": "A1 (∥ c)", "relative_intensity": 2, "raman_active": true, "kinetic_energy": "O 94%", "motion": "bends SO₄ groups"}, {"frequency_cm-1": 479, "symmetry": "A2", "relative_intensity": null, "raman_active": true, "kinetic_energy": "O 93%", "motion": "bends SO₄ groups"}, {"frequency_cm-1": 568, "symmetry": "B2 (∥ b)", "relative_intensity": 4, "raman_active": true, "kinetic_energy": "O 81%, S 18%", "motion": "bends SO₄ groups"}, {"frequency_cm-1": 569, "symmetry": "B1 (∥ a)", "relative_intensity": 4, "raman_active": true, "kinetic_energy": "O 80%, S 19%", "motion": "bends SO₄ groups"}, {"frequency_cm-1": 573, "symmetry": "A2", "relative_intensity": null, "raman_active": true, "kinetic_energy": "O 86%", "motion": "bends SO₄ groups"}, {"frequency_cm-1": 576, "symmetry": "A1 (∥ c)", "relative_intensity": 3, "raman_active": true, "kinetic_energy": "O 82%, S 17%", "motion": "bends SO₄ groups"}, {"frequency_cm-1": 620, "symmetry": "B1 (∥ a)", "relative_intensity": 6, "raman_active": true, "kinetic_energy": "O 68%, S 31%", "motion": "bends SO₄ groups"}, {"frequency_cm-1": 622, "symmetry": "A1 (∥ c)", "relative_intensity": 2, "raman_active": true, "kinetic_energy": "O 75%, S 25%", "motion": "bends SO₄ groups"}, {"frequency_cm-1": 625, "symmetry": "A2", "relative_intensity": null, "raman_active": true, "kinetic_energy": "O 77%, S 22%", "motion": "bends SO₄ groups"}, {"frequency_cm-1": 627, "symmetry": "B2 (∥ b)", "relative_intensity": 2, "raman_active": true, "kinetic_energy": "O 71%, S 28%", "motion": "bends SO₄ groups"}, {"frequency_cm-1": 643, "symmetry": "B2 (∥ b)", "relative_intensity": 2, "raman_active": true, "kinetic_energy": "O 62%, S 36%", "motion": "bends SO₄ groups"}, {"frequency_cm-1": 644, "symmetry": "A1 (∥ c)", "relative_intensity": 0, "raman_active": true, "kinetic_energy": "O 59%, S 39%", "motion": "bends SO₄ groups"}, {"frequency_cm-1": 645, "symmetry": "B1 (∥ a)", "relative_intensity": 0, "raman_active": true, "kinetic_energy": "O 62%, S 36%", "motion": "bends SO₄ groups"}, {"frequency_cm-1": 658, "symmetry": "A2", "relative_intensity": null, "raman_active": true, "kinetic_energy": "O 62%, S 36%", "motion": "bends SO₄ groups"}, {"frequency_cm-1": 756, "symmetry": "B2 (∥ b)", "relative_intensity": 100, "raman_active": true, "kinetic_energy": "O 88%", "motion": "stretches Re–O"}, {"frequency_cm-1": 766, "symmetry": "B1 (∥ a)", "relative_intensity": 67, "raman_active": true, "kinetic_energy": "O 92%", "motion": "stretches Re–O"}, {"frequency_cm-1": 835, "symmetry": "A1 (∥ c)", "relative_intensity": 11, "raman_active": true, "kinetic_energy": "O 75%, S 24%", "motion": "stretches S–O antisymmetrically"}, {"frequency_cm-1": 891, "symmetry": "B2 (∥ b)", "relative_intensity": 13, "raman_active": true, "kinetic_energy": "O 85%", "motion": "stretches Re–O"}, {"frequency_cm-1": 902, "symmetry": "B1 (∥ a)", "relative_intensity": 5, "raman_active": true, "kinetic_energy": "O 86%", "motion": "stretches S–O antisymmetrically"}, {"frequency_cm-1": 919, "symmetry": "A2", "relative_intensity": null, "raman_active": true, "kinetic_energy": "O 84%", "motion": "stretches S–O"}, {"frequency_cm-1": 1000, "symmetry": "A1 (∥ c)", "relative_intensity": 0, "raman_active": true, "kinetic_energy": "O 86%", "motion": "stretches Re–O"}, {"frequency_cm-1": 1004, "symmetry": "A2", "relative_intensity": null, "raman_active": true, "kinetic_energy": "O 84%", "motion": "stretches Re–O"}, {"frequency_cm-1": 1011, "symmetry": "B2 (∥ b)", "relative_intensity": 25, "raman_active": true, "kinetic_energy": "O 90%", "motion": "stretches Re–O"}, {"frequency_cm-1": 1017, "symmetry": "A1 (∥ c)", "relative_intensity": 15, "raman_active": true, "kinetic_energy": "O 92%", "motion": "stretches S–O"}, {"frequency_cm-1": 1022, "symmetry": "B1 (∥ a)", "relative_intensity": 17, "raman_active": true, "kinetic_energy": "O 90%", "motion": "stretches Re–O"}, {"frequency_cm-1": 1025, "symmetry": "B2 (∥ b)", "relative_intensity": 2, "raman_active": true, "kinetic_energy": "O 89%", "motion": "stretches Re–O"}, {"frequency_cm-1": 1027, "symmetry": "A2", "relative_intensity": null, "raman_active": true, "kinetic_energy": "O 90%", "motion": "stretches Re–O"}, {"frequency_cm-1": 1031, "symmetry": "B1 (∥ a)", "relative_intensity": 0, "raman_active": true, "kinetic_energy": "O 89%", "motion": "stretches Re–O"}, {"frequency_cm-1": 1035, "symmetry": "B1 (∥ a)", "relative_intensity": 5, "raman_active": true, "kinetic_energy": "O 88%", "motion": "stretches Re–O"}, {"frequency_cm-1": 1044, "symmetry": "B2 (∥ b)", "relative_intensity": 0, "raman_active": true, "kinetic_energy": "O 92%", "motion": "stretches Re–O"}, {"frequency_cm-1": 1061, "symmetry": "A1 (∥ c)", "relative_intensity": 0, "raman_active": true, "kinetic_energy": "O 91%", "motion": "stretches Re–O"}, {"frequency_cm-1": 1071, "symmetry": "A1 (∥ c)", "relative_intensity": 2, "raman_active": true, "kinetic_energy": "O 70%, S 27%", "motion": "stretches S–O antisymmetrically"}, {"frequency_cm-1": 1085, "symmetry": "A2", "relative_intensity": null, "raman_active": true, "kinetic_energy": "O 81%, S 15%"}, {"frequency_cm-1": 1090, "symmetry": "A2", "relative_intensity": null, "raman_active": true, "kinetic_energy": "O 70%, S 28%", "motion": "stretches S–O antisymmetrically"}, {"frequency_cm-1": 1128, "symmetry": "B1 (∥ a)", "relative_intensity": 17, "raman_active": true, "kinetic_energy": "O 70%, S 29%", "motion": "stretches S–O antisymmetrically"}, {"frequency_cm-1": 1144, "symmetry": "B2 (∥ b)", "relative_intensity": 1, "raman_active": true, "kinetic_energy": "O 66%, S 33%", "motion": "stretches S–O antisymmetrically"}, {"frequency_cm-1": 1361, "symmetry": "B1 (∥ a)", "relative_intensity": 2, "raman_active": true, "kinetic_energy": "O 59%, S 41%", "motion": "stretches S–O antisymmetrically"}, {"frequency_cm-1": 1363, "symmetry": "B2 (∥ b)", "relative_intensity": 2, "raman_active": true, "kinetic_energy": "O 59%, S 41%", "motion": "stretches S–O antisymmetrically"}, {"frequency_cm-1": 1364, "symmetry": "A2", "relative_intensity": null, "raman_active": true, "kinetic_energy": "O 59%, S 41%", "motion": "stretches S–O antisymmetrically"}, {"frequency_cm-1": 1365, "symmetry": "A1 (∥ c)", "relative_intensity": 43, "raman_active": true, "kinetic_energy": "O 59%, S 41%", "motion": "stretches S–O antisymmetrically"}]}, "ground_state": {"method": "r²SCAN+rVV10", "program": "dft", "energy_above_hull_meV_per_atom": 0, "magnetic_order": "none"}, "notes_on_the_results": {"notes": ["The Born charges, as means over directions and each element's atoms, are 5.33 for Re, 4.07 for S and −1.45 for O. A line's dipole needn't follow from the mean Born charges, since their principal values run from 3.31 to 7.78 for Re, from 2.69 to 5.61 for S and from −5.64 to −0.22 for O."]}, "run_times": {"this_property": ["r²SCAN+rVV10 finite-difference Γ-point phonons with their ground state (34 atoms, 36 k-points): 3.6 min on 16 vCPUs (AMD EPYC).", "r²SCAN DFPT permittivity and Born charges with their ground state (34 atoms, 36 k-points, further k-points of its own for the field's response): 39 s on 16 vCPUs (Intel Xeon).", "Together these used 68 vCPU-minutes."]}}